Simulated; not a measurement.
{"material": "amorphous SiO₂/largely crystalline HfO₂ with an oxide layer of Ge, at 10.9×10¹⁴ cations/cm²", "family": "thinner and thicker dipole layers between amorphous silica and largely crystalline hafnia", "design": {"dopant": "Ge", "codopant": null, "share": 50, "cations": 12}, "added_cations_1e14_per_cm2": {"Ge": 10.88}, "method": "Learned potentials made this structure. NEP89 quenched the two films, and PET-MAD relaxed them, and then, with every mass set to 25 u, melted the middle of the stack at 5000 K, held it at 3200 K for 4.5 ps, cooled it to 1400 K in 9 ps and then to 100 K, and relaxed it. r²SCAN at 500 eV (PAW, Γ point, dipole correction) then relaxed it for up to 12 steps, towards 0.12 eV/Å. Atoms tagged 0 stayed where the potentials put them, and those tagged 2 moved as one body. The undoped stacks' and crystalline oxides' values were calculated beforehand in the DFT code, with the same PAW files. A threshold shift is the vacuum step of a blank, which is the same stack with a layer of HfO₂, less this stack's. The blank's layer has as many cations as this one. What HSE06 adds to the blank is taken from a blank with eight. No cell was tested for whether bonds still join the silica to the hafnia.", "check_against_measurements": "At this dose the method failed its check. With La, Al and Y, mean shifts from the blank were 0.37 V off, where predicting no shift gives 0.29, though the three came out in the measured order. From the stack with no layer, which wasn't the check's zero, they were 0.20 V off. The measured values were interpolated or scaled from other doses, and the other elements and quantities are unchecked at this one. No measured shift was compared for Ge.", "limits": "There is no silicon channel, gate metal or fixed charge, and the layer was put at the interface by hand. The potentials have no explicit long-range electrostatics. PET-MAD's energies favour large dipoles more than r²SCAN's do, so it probably exaggerates differences between layers. The slab's free faces can set its gap. The melt's height is fixed by an assumed volume for each oxide, which the added thickness mostly repeats.", "note": "This is one small glass. Its step scatters from glass to glass by 0.6 to 1.2 V, depending on the layer, so only the mean of many is a prediction. A state's shares are as the DFT code divides it among the atoms, and another division would give other shares.", "zero_of_the_shifts": "The blank only adds HfO₂ to HfO₂, which should shift nothing, yet its vacuum step lies 0.41 ± 0.05 V from that of the stack with no layer, for an unknown cause. So the zero of these shifts is unsure by about that much, and those from the blank were mostly more negative than the measured ones. This layer's mean shift is negative from the blank and positive from the stack with no layer, so the calculation doesn't show which way it moves a threshold.", "threshold_shift_of_all_cells_V": {"mean": -0.323, "standard_error": 0.074, "cells": 127, "mean_from_the_stack_with_no_layer": 0.088}, "r2SCAN": {"vacuum_step_hafnia_less_silica_eV": -1.785, "slab_gap_eV": 3.937, "highest_filled_state_shares": {"O": 0.96, "Si": 0.03, "Hf": 0.0, "Ge": 0.0}, "lowest_empty_state_shares": {"O": 0.58, "Si": 0.01, "Hf": 0.09, "Ge": 0.31}, "threshold_shift_V": 0.377, "largest_force_left_eV_per_angstrom": 0.054, "dopants": {"Ge": {"effective_coordination_number": 4.15, "oxygen_bond_angstrom": 1.773, "share_of_its_oxygens_on_Si": 0.21, "share_of_its_oxygens_on_Hf": 0.54}}, "Si_O_Si_bridges": 44, "oxygens_on_one_Si": 8, "O_O_bonds": 0}, "structure_from_the_learned_potentials": {"cell_angstrom": [10.5, 10.5, 31.0], "elements": "O O Si O O O O O O O Si O O O Si Si O O Si Si O O Si Si O O Si O Si Si O Si Si Si Si Si O Si Si O Si O Si O O O O O Si O O O O O O Si O O O O O O O Si O O Si O O O O O Hf O O Hf O O O O O Hf Hf Hf O Hf O O O O Hf O O O Hf O O Hf Hf O O O O O O O Hf O O O Hf Hf Hf O O O O O O O O Hf O O O Hf Hf Hf O Hf O Hf O O Hf O O O O Hf Hf Hf O O O Ge O O O Ge Ge Ge O Ge O Ge O Ge O O O O Ge Ge O O O O O O O O Ge O O O O O Ge Ge", "tags": "010111010010110100001001011111000111000000000101000011110111110111111000211212212211112222212211112211211212211121122121221121121222211211221221111111111111111111111111111111111111", "positions_angstrom": [[8.918, 8.432, 8.677], [2.659, 8.233, 11.689], [9.775, 1.052, 7.443], [7.412, 9.647, 10.34], [9.37, 8.672, 11.699], [5.638, 0.712, 11.532], [4.837, 8.443, 8.275], [8.741, 6.459, 12.913], [6.283, 1.078, 8.89], [0.777, 1.049, 6.856], [5.373, 10.273, 12.84], [5.702, 6.305, 5.846], [0.7, 0.645, 11.642], [4.732, 7.025, 10.297], [7.134, 6.383, 6.718], [2.152, 7.291, 12.89], [3.78, 4.45, 5.591], [2.109, 9.531, 5.731], [1.842, 8.138, 6.572], [5.511, 2.351, 8.245], [6.618, 10.468, 13.844], [2.535, 3.349, 7.545], [4.111, 5.93, 6.242], [8.94, 5.775, 11.471], [6.579, 3.515, 8.022], [0.604, 7.432, 13.247], [0.457, 1.491, 10.276], [1.297, 3.72, 12.589], [9.556, 7.826, 13.129], [8.504, 8.416, 10.276], [4.159, 5.885, 7.866], [8.142, 3.76, 7.744], [2.794, 3.078, 9.114], [0.371, 0.678, 13.257], [1.478, 4.834, 11.438], [0.766, 3.577, 14.104], [8.94, 2.442, 7.143], [2.239, 0.499, 6.429], [9.228, 8.556, 7.086], [8.087, 7.658, 6.317], [5.133, 6.892, 8.709], [8.111, 5.044, 6.719], [3.501, 2.99, 6.28], [4.367, 2.756, 9.314], [4.866, 2.257, 6.77], [10.208, 2.817, 10.803], [2.849, 6.98, 5.923], [8.212, 4.338, 11.66], [3.508, 9.333, 8.604], [3.264, 0.193, 7.71], [6.653, 6.576, 8.261], [2.259, 8.384, 8.141], [8.198, 6.814, 10.448], [2.458, 5.842, 12.268], [0.681, 1.962, 14.206], [4.151, 8.354, 11.097], [0.204, 7.961, 6.629], [2.262, 4.291, 10.104], [7.802, 1.858, 10.767], [10.192, 9.474, 16.668], [5.235, 8.755, 12.229], [1.236, 9.993, 13.941], [8.663, 4.085, 9.255], [6.784, 0.65, 10.383], [3.797, 9.646, 10.138], [0.04, 5.568, 11.086], [8.661, 3.203, 10.616], [1.884, 1.81, 9.596], [9.263, 0.46, 13.348], [9.102, 10.183, 6.834], [2.8, 1.732, 5.498], [9.939, 0.973, 9.063], [10.368, 7.982, 25.075], [5.094, 10.291, 21.9], [8.653, 2.771, 21.626], [6.867, 2.734, 25.078], [3.068, 2.259, 20.493], [1.62, 4.027, 25.45], [3.367, 1.259, 23.688], [3.166, 5.419, 19.889], [10.366, 9.233, 23.492], [3.367, 2.733, 25.076], [3.105, 9.303, 18.117], [10.382, 8.685, 21.483], [6.927, 7.246, 19.974], [6.822, 3.778, 21.261], [8.618, 1.588, 25.502], [3.367, 6.51, 23.69], [6.868, 6.509, 23.69], [8.616, 9.277, 25.45], [8.618, 5.396, 23.977], [8.531, 7.828, 21.734], [10.368, 6.511, 23.686], [1.616, 1.586, 25.5], [5.188, 1.163, 20.299], [7.106, 2.257, 19.796], [5.418, 4.291, 19.647], [10.344, 3.929, 21.251], [3.368, 7.983, 25.077], [5.117, 1.587, 25.501], [1.507, 0.581, 18.543], [1.274, 8.556, 18.444], [10.367, 1.26, 23.689], [1.737, 4.198, 15.232], [5.038, 1.794, 18.419], [5.118, 6.837, 25.502], [4.966, 6.535, 19.527], [6.866, 9.232, 23.493], [10.366, 3.984, 23.495], [8.618, 5.226, 21.687], [6.759, 8.917, 21.392], [7.119, 1.301, 17.593], [6.869, 7.982, 25.077], [1.608, 4.662, 21.821], [0.29, 4.707, 19.175], [5.113, 4.027, 25.45], [8.614, 4.029, 25.452], [9.946, 6.534, 17.086], [6.868, 1.26, 23.69], [3.037, 9.726, 16.219], [8.62, 6.836, 25.502], [5.117, 0.146, 23.977], [5.922, 10.343, 16.92], [1.648, 7.797, 21.58], [3.367, 3.983, 23.492], [3.591, 4.069, 21.323], [8.722, 1.109, 20.417], [1.616, 0.147, 23.974], [5.01, 7.813, 21.312], [5.117, 5.397, 23.977], [5.116, 9.277, 25.45], [8.616, 0.148, 23.977], [6.867, 3.982, 23.494], [1.641, 10.446, 21.656], [3.331, 8.895, 21.398], [1.615, 9.277, 25.448], [0.267, 2.049, 20.552], [5.238, 5.207, 21.854], [3.367, 9.231, 23.493], [10.367, 2.733, 25.078], [1.564, 6.561, 19.107], [1.616, 5.397, 23.977], [1.616, 6.836, 25.502], [3.56, 10.315, 19.845], [3.236, 7.754, 19.56], [8.356, 3.98, 15.201], [6.554, 3.126, 16.943], [2.965, 7.819, 14.202], [7.328, 5.406, 15.314], [7.931, 1.02, 14.327], [1.781, 1.103, 20.263], [8.49, 6.529, 20.398], [4.278, 5.277, 15.173], [10.466, 10.146, 18.242], [5.477, 5.591, 17.603], [5.745, 5.928, 15.862], [8.207, 0.892, 16.007], [2.943, 4.865, 16.271], [8.206, 5.181, 19.161], [10.153, 7.068, 20.043], [2.266, 6.12, 17.297], [8.578, 10.344, 21.936], [5.193, 3.595, 17.97], [9.481, 5.026, 17.95], [7.586, 2.753, 14.202], [9.085, 0.942, 18.382], [3.983, 0.063, 13.635], [7.817, 8.184, 17.314], [9.15, 3.758, 16.817], [3.542, 3.63, 17.355], [9.993, 9.859, 19.926], [5.757, 7.656, 15.526], [2.832, 9.558, 14.511], [9.047, 8.293, 14.618], [4.991, 8.193, 18.127], [9.823, 4.296, 14.284], [5.267, 2.6, 21.706], [6.829, 10.327, 19.933], [9.262, 8.023, 16.334], [6.179, 8.659, 16.894]]}, "structure_after_r2SCAN": {"cell_angstrom": [10.5, 10.5, 31.0], "elements": "O O Si O O O O O O O Si O O O Si Si O O Si Si O O Si Si O O Si O Si Si O Si Si Si Si Si O Si Si O Si O Si O O O O O Si O O O O O O Si O O O O O O O Si O O Si O O O O O Hf O O Hf O O O O O Hf Hf Hf O Hf O O O O Hf O O O Hf O O Hf Hf O O O O O O O Hf O O O Hf Hf Hf O O O O O O O O Hf O O O Hf Hf Hf O Hf O Hf O O Hf O O O O Hf Hf Hf O O O Ge O O O Ge Ge Ge O Ge O Ge O Ge O O O O Ge Ge O O O O O O O O Ge O O O O O Ge Ge", "tags": "010111010010110100001001011111000111000000000101000011110111110111111000211212212211112222212211112211211212211121122121221121121222211211221221111111111111111111111111111111111111", "positions_angstrom": [[8.918, 8.432, 8.677], [2.666, 8.207, 11.676], [9.775, 1.052, 7.443], [7.44, 9.637, 10.349], [9.438, 8.63, 11.648], [5.666, 0.708, 11.507], [4.837, 8.443, 8.275], [8.769, 6.44, 12.89], [6.283, 1.078, 8.89], [0.777, 1.049, 6.856], [5.429, 10.234, 12.783], [5.702, 6.305, 5.846], [0.783, 0.594, 11.568], [4.716, 6.999, 10.287], [7.134, 6.383, 6.718], [2.181, 7.254, 12.875], [3.78, 4.45, 5.591], [2.109, 9.531, 5.731], [1.842, 8.138, 6.572], [5.511, 2.351, 8.245], [6.706, 10.364, 13.757], [2.535, 3.349, 7.545], [4.111, 5.93, 6.242], [8.951, 5.747, 11.453], [6.579, 3.515, 8.022], [0.638, 7.382, 13.255], [0.472, 1.48, 10.252], [1.416, 3.633, 12.508], [9.601, 7.795, 13.077], [8.519, 8.395, 10.266], [4.159, 5.885, 7.866], [8.142, 3.76, 7.744], [2.794, 3.078, 9.114], [0.451, 0.609, 13.172], [1.504, 4.808, 11.41], [0.86, 3.487, 14.012], [8.94, 2.442, 7.143], [2.239, 0.499, 6.429], [9.228, 8.556, 7.086], [8.087, 7.658, 6.317], [5.133, 6.892, 8.709], [8.111, 5.044, 6.719], [3.501, 2.99, 6.28], [4.367, 2.756, 9.314], [4.866, 2.257, 6.77], [10.218, 2.79, 10.816], [2.849, 6.98, 5.923], [8.213, 4.321, 11.651], [3.508, 9.333, 8.604], [3.264, 0.193, 7.71], [6.653, 6.576, 8.261], [2.259, 8.384, 8.141], [8.205, 6.795, 10.441], [2.476, 5.807, 12.258], [0.76, 1.879, 14.133], [4.154, 8.334, 11.077], [0.204, 7.961, 6.629], [2.264, 4.314, 10.054], [7.825, 1.842, 10.75], [10.386, 9.314, 16.53], [5.266, 8.722, 12.181], [1.31, 9.925, 13.856], [8.663, 4.085, 9.255], [6.81, 0.641, 10.363], [3.791, 9.639, 10.139], [0.054, 5.526, 11.09], [8.675, 3.189, 10.611], [1.889, 1.815, 9.574], [9.344, 0.388, 13.207], [9.102, 10.183, 6.834], [2.8, 1.732, 5.498], [9.939, 0.973, 9.063], [10.584, 7.789, 24.885], [5.312, 10.12, 21.712], [8.859, 2.611, 21.43], [7.083, 2.541, 24.888], [3.283, 2.086, 20.344], [1.836, 3.834, 25.259], [3.584, 1.066, 23.498], [3.371, 5.267, 19.721], [10.582, 9.041, 23.302], [3.584, 2.54, 24.886], [3.305, 9.156, 17.958], [10.59, 8.504, 21.297], [7.129, 7.078, 19.8], [7.034, 3.622, 21.051], [8.834, 1.396, 25.312], [3.584, 6.317, 23.5], [7.085, 6.316, 23.499], [8.832, 9.084, 25.26], [8.834, 5.204, 23.787], [8.736, 7.654, 21.566], [10.584, 6.318, 23.496], [1.832, 1.394, 25.31], [5.396, 1.004, 20.12], [7.311, 2.096, 19.605], [5.611, 4.141, 19.449], [10.554, 3.76, 21.062], [3.584, 7.79, 24.887], [5.333, 1.394, 25.311], [1.708, 0.438, 18.387], [1.477, 8.413, 18.315], [10.583, 1.067, 23.499], [1.818, 4.107, 15.15], [5.22, 1.653, 18.251], [5.334, 6.644, 25.312], [5.168, 6.38, 19.334], [7.083, 9.04, 23.303], [10.583, 3.791, 23.305], [8.828, 5.059, 21.516], [6.976, 8.75, 21.199], [7.325, 1.172, 17.441], [7.085, 7.789, 24.886], [1.814, 4.496, 21.633], [0.489, 4.547, 18.984], [5.329, 3.835, 25.26], [8.83, 3.836, 25.262], [10.106, 6.388, 16.914], [7.084, 1.067, 23.5], [3.161, 9.719, 16.113], [8.836, 6.644, 25.312], [5.334, -0.046, 23.787], [6.134, 10.221, 16.757], [1.854, 7.613, 21.384], [3.583, 3.79, 23.302], [3.8, 3.907, 21.132], [8.925, 0.943, 20.242], [1.832, -0.046, 23.784], [5.222, 7.647, 21.134], [5.333, 5.204, 23.787], [5.333, 9.084, 25.26], [8.832, -0.045, 23.787], [7.083, 3.789, 23.304], [1.848, 10.265, 21.477], [3.545, 8.715, 21.21], [1.832, 9.085, 25.258], [0.49, 1.884, 20.404], [5.452, 5.033, 21.664], [3.584, 9.039, 23.302], [10.584, 2.54, 24.888], [1.765, 6.411, 18.963], [1.833, 5.204, 23.787], [1.832, 6.644, 25.312], [3.762, 10.157, 19.679], [3.445, 7.592, 19.39], [8.458, 3.846, 15.07], [6.742, 2.989, 16.77], [3.027, 7.774, 14.168], [7.467, 5.289, 15.177], [8.022, 0.919, 14.197], [1.992, 0.938, 20.098], [8.69, 6.359, 20.229], [4.409, 5.182, 14.988], [10.68, 10.002, 18.087], [5.627, 5.459, 17.412], [5.882, 5.823, 15.677], [8.41, 0.804, 15.854], [3.102, 4.746, 16.108], [8.407, 5.005, 19.007], [10.351, 6.9, 19.867], [2.47, 6.007, 17.152], [8.777, 10.165, 21.75], [5.36, 3.443, 17.774], [9.67, 4.873, 17.776], [7.669, 2.643, 14.062], [9.306, 0.802, 18.221], [4.047, 0.047, 13.573], [7.988, 8.051, 17.22], [9.307, 3.604, 16.66], [3.723, 3.476, 17.136], [10.185, 9.698, 19.762], [5.936, 7.551, 15.354], [2.908, 9.523, 14.425], [9.077, 8.291, 14.546], [5.186, 8.062, 17.954], [9.911, 4.201, 14.138], [5.491, 2.44, 21.51], [7.042, 10.168, 19.741], [9.411, 7.893, 16.216], [6.374, 8.535, 16.73]]}, "run_times": ["melt and quench of 2 cells with the learned potential PET-MAD, 64 runs (180 atoms): 3,212 to 9,440 s each on 4 vCPUs (AMD EPYC, Intel Xeon).", "r²SCAN relaxation, 128 runs (180 atoms): 86 to 940 s each on 16 vCPUs (AMD EPYC, Intel Xeon).", "HSE06 single point, 4 runs (180 atoms): 495 to 1,134 s each on 16 vCPUs (AMD EPYC)."]}